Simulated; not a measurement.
{"material": "WN on 3C-SiC(110)", "family": "contacts to silicon carbide", "design": {"semiconductor": "3C-SiC", "face": "(110)", "contact": "WN"}, "name": "WN on 3C-SiC(110)", "semiconductor": "3C-SiC", "semiconductor_face": "(110)", "contact": "WN", "contact_structure": "WC type", "contact_space_group": "P-6m2", "spin": "none, so any magnetic order is left out", "terminating_element": null, "segregated_element": null, "method": "Periodic cells of alternating semiconductor and contact, each with two interfaces and its own orientation of the contact, which takes the strain. The learned potential PET-MAD chose each cell's endings and arrangement. Our DFT code then relaxed all but the semiconductor's middle in r²SCAN (PAW, 480 eV). That build's own runs of the bulk crystals set its energies and levels against tables of the crystals' lattices, energies of formation and HSE06 band edges. Those tables and the comparison with measurements were made beforehand, with older builds of our DFT code. A barrier joins r²SCAN's Fermi level to the bulk's HSE06 band edges through the electrostatic potential in that middle, with spin–orbit coupling in the valence edge. It and the interface energy are means of the cell's two interfaces. The interface energy is against the bulk semiconductor and the strained contact, whose strain energy is the learned potential's, at the chemical potentials given, which are in the middle of any range that is left free, and against the pure element for any added atoms. That with no reservoir has each cell at the potentials that favour it least, of those that the two crystals allow. A relaxation has settled once its forces are under 0.12 eV/Å and the next step promises under 0.03 eV, or once they are under 0.35 eV/Å and two steps have gained under 0.03 eV.", "check_against_measurements": {"summary": "This method failed its comparison with measurements on such contacts. Against 8 published barriers of cleanly laid or reacted contacts on bare 6H-SiC, it was 0.39 eV off (root mean square), and 0.18 eV too high on average. Seven more, on oxygen-covered 3C-SiC, were 0.71 eV too low. Over all 15, the difference between two contacts was 0.51 eV off, which is worse than the 0.41 eV of predicting none, and had the right sign in only 12 of 23 pairs that differ by 0.2 eV or more. Most compounds, and interface energies, are unchecked. The calculated gaps are 0.11 to 0.14 eV under the measured ones in Hara's thesis (Kyoto University). So these values are this method's, and aren't known to be a real contact's.", "properties": {}}, "notes": ["every interface is clean and at 0 K; the search lets the outer 3 to 4 Å of each crystal mix, which for a reactive metal can take up most or all of the contact, as that may be only 11 Å thick", "the search is short and can miss the lowest arrangement, and the barriers have no image lowering or band bending", "the k-mesh is shifted to leave out the zone's centre, so states at a band's very edge aren't sampled; a negative barrier means that the Fermi level lies in the band, and its size is rough", "VASP supplied the band edges' small steps from the k-mesh to the true extrema, and the spin–orbit shift"], "caution": "Some of these results are doubtful; see the notes after them.", "electron_barrier_eV": 0.3, "hole_barrier_eV": 1.92, "hse06_band_gap_eV": 2.22, "interface_energy_J_per_m2": -0.35, "interface_energy_with_no_reservoir_J_per_m2": 0.01, "values_are": "means over the cells", "cells_without_a_result": 0, "barrier_standard_error_eV": 0.23, "barrier_standard_error_is": "from these cells' scatter", "chemical_potentials_against_the_elements_eV": {"Si": -0.36, "C": -0.36, "W": -0.16, "N": -0.16}, "cells": [{"contact_face": "(0001)", "contact_strains_percent": [2.2, -6.8], "area_angstrom2": 67.0, "formula": "C67N50Si70W40", "electron_barrier_eV": -0.16, "hole_barrier_eV": 2.38, "interface_energy_J_per_m2": -0.85, "rough_electron_barriers_at_the_semiconductors_upper_and_lower_faces_from_the_field_in_its_middle_eV": [0.0, -0.32], "k_mesh": [6, 2, 1], "largest_force_eV_per_angstrom": 0.092, "relaxation_settled": true, "thickest_mixed_layer_angstrom": 0.0, "contact_atoms": 90, "contact_atoms_over_3.6_angstrom_from_the_semiconductors": 50, "structure_from_the_learned_potential": {"lattice_angstrom": [[3.079, 4.354, 0.0], [-9.236, 8.707, 0.0], [-1.51, 2.351, 34.195]], "species": ["N", "N", "N", "N", "N", "N", "N", "N", "N", "N", "W", "W", "W", "W", "W", "W", "W", "W", "W", "W", "N", "N", "N", "N", "N", "N", "N", "N", "N", "N", "Si", "C", "C", "C", "C", "Si", "Si", "Si", "Si", "Si", "Si", "C", "C", "Si", "Si", "C", "C", "C", "Si", "C", "C", "Si", "C", "Si", "C", "Si", "Si", "C", "Si", "C", "C", "Si", "C", "Si", "C", "C", "Si", "Si", "Si", "Si", "C", "Si", "C", "Si", "C", "Si", "C", "Si", "C", "Si", "C", "Si", "C", "Si", "C", "Si", "C", "Si", "C", "Si", "C", "Si", "C", "Si", "C", "Si", "C", "Si", "C", "Si", "C", "Si", "C", "Si", "C", "Si", "C", "Si", "C", "Si", "C", "Si", "C", "Si", "C", "Si", "C", "Si", "C", "Si", "C", "Si", "C", "Si", "C", "Si", "C", "Si", "C", "Si", "C", "Si", "C", "Si", "C", "Si", "C", "Si", "C", "Si", "C", "Si", "C", "Si", "C", "Si", "C", "Si", "C", "Si", "C", "Si", "C", "C", "Si", "Si", "Si", "C", "C", "Si", "Si", "Si", "Si", "C", "C", "C", "Si", "N", "N", "N", "N", "N", "N", "N", "N", "N", "N", "W", "W", "W", "W", "W", "W", "W", "W", "W", "W", "N", "N", "N", "N", "N", "N", "N", "N", "N", "N", "W", "W", "W", "W", "W", "W", "W", "W", "W", "W", "N", "N", "N", "N", "N", "N", "N", "N", "N", "N", "W", "W", "W", "W", "W", "W", "W", "W", "W", "W"], "cartesian_positions_angstrom": [[-0.57, 3.171, -15.758], [-3.355, 3.575, -15.734], [-7.035, 11.384, -15.742], [-8.615, 9.195, -15.71], [-3.084, 8.328, -15.702], [-1.827, 5.743, -15.711], [0.976, 5.315, -15.716], [-5.868, 8.727, -15.692], [-4.632, 6.128, -15.685], [-4.326, 10.902, -15.672], [0.717, 2.143, -14.375], [-2.018, 2.604, -14.327], [-1.745, 7.35, -14.304], [-4.56, 7.72, -14.267], [-7.333, 8.167, -14.245], [-0.472, 4.797, -14.248], [-3.275, 5.146, -14.229], [-5.811, 10.283, -14.214], [-3.035, 9.879, -14.199], [2.276, 4.307, -14.176], [-0.507, 3.21, -13.047], [-4.613, 6.089, -12.994], [-3.302, 3.533, -12.991], [-1.786, 5.762, -12.987], [-4.418, 10.876, -12.961], [1.024, 5.403, -12.955], [-3.066, 8.22, -12.941], [-7.088, 11.329, -12.947], [-8.556, 9.305, -12.935], [-5.884, 8.551, -12.869], [1.18, 1.829, -11.714], [-0.274, 2.962, -11.585], [-3.208, 3.153, -11.532], [-3.074, 7.73, -11.506], [-6.022, 7.924, -11.477], [-1.79, 1.921, -11.451], [-1.67, 6.504, -11.424], [-4.62, 6.713, -11.394], [-4.602, 11.346, -11.287], [-0.101, 4.187, -10.074], [-3.133, 4.329, -10.042], [-7.68, 9.859, -10.029], [1.495, 5.178, -10.023], [-6.036, 12.908, -10.019], [-3.062, 8.837, -10.01], [-4.597, 5.507, -9.998], [-1.584, 5.356, -10.005], [-4.539, 9.978, -9.985], [-6.064, 8.921, -9.955], [-3.094, 3.201, -8.527], [-3.057, 7.662, -8.506], [-1.576, 2.054, -8.487], [-0.066, 3.178, -8.502], [-1.561, 6.498, -8.474], [-6.107, 7.719, -8.471], [1.526, 2.194, -8.463], [-4.593, 6.588, -8.448], [-6.142, 11.966, -8.419], [-4.558, 10.963, -8.396], [-4.6, 5.456, -6.944], [-1.558, 5.419, -6.944], [-3.086, 4.325, -6.955], [-7.696, 9.808, -6.93], [-0.037, 4.31, -6.945], [1.507, 5.395, -6.927], [-4.578, 9.829, -6.908], [-3.057, 8.725, -6.928], [-0.001, 0.005, -6.903], [-6.13, 8.756, -6.905], [-4.603, 10.901, -5.367], [-6.142, 7.634, -5.392], [-1.544, 6.52, -5.392], [-3.087, 3.257, -5.406], [-4.607, 6.535, -5.386], [-3.07, 7.623, -5.401], [-7.698, 10.889, -5.38], [-6.154, 11.973, -5.38], [-1.555, 2.161, -5.39], [-0.016, 3.25, -5.397], [-6.157, 8.708, -3.848], [-4.618, 9.796, -3.848], [-3.079, 4.354, -3.848], [-1.539, 5.442, -3.848], [-3.079, 8.708, -3.848], [-4.618, 5.442, -3.848], [-9.236, 8.708, -3.848], [-7.696, 9.796, -3.848], [0.0, 4.354, -3.848], [1.539, 5.442, -3.848], [-4.618, 10.884, -2.309], [-6.157, 7.619, -2.309], [-1.539, 6.531, -2.309], [-3.079, 3.265, -2.309], [-4.618, 6.531, -2.309], [-3.079, 7.619, -2.309], [-7.696, 10.884, -2.309], [-6.157, 11.973, -2.309], [-1.539, 2.177, -2.309], [0.0, 3.265, -2.309], [-6.157, 8.708, -0.77], [-4.618, 9.796, -0.77], [-3.079, 4.354, -0.77], [-1.539, 5.442, -0.77], [-3.079, 8.708, -0.77], [-4.618, 5.442, -0.77], [-9.236, 8.708, -0.77], [-7.696, 9.796, -0.77], [0.0, 4.354, -0.77], [1.539, 5.442, -0.77], [-4.618, 10.884, 0.77], [-6.157, 7.619, 0.77], [-1.539, 6.531, 0.77], [-3.079, 3.265, 0.77], [-4.618, 6.531, 0.77], [-3.079, 7.619, 0.77], [-7.696, 10.884, 0.77], [-6.157, 11.973, 0.77], [-1.539, 2.177, 0.77], [-0.0, 3.265, 0.77], [-6.157, 8.708, 2.309], [-4.618, 9.796, 2.309], [-3.079, 4.354, 2.309], [-1.539, 5.442, 2.309], [-3.079, 8.708, 2.309], [-4.618, 5.442, 2.309], [-9.236, 8.708, 2.309], [-7.696, 9.796, 2.309], [0.0, 4.354, 2.309], [1.539, 5.442, 2.309], [-4.618, 10.884, 3.848], [-6.157, 7.619, 3.848], [-1.539, 6.531, 3.848], [-3.079, 3.265, 3.848], [-4.618, 6.531, 3.848], [-3.079, 7.619, 3.848], [-7.696, 10.884, 3.848], [-6.157, 11.973, 3.848], [-1.539, 2.177, 3.848], [0.0, 3.265, 3.848], [-6.143, 8.753, 5.344], [-4.606, 9.84, 5.415], [-3.093, 4.288, 5.406], [-1.568, 5.389, 5.426], [-3.087, 8.71, 5.379], [-4.622, 5.425, 5.427], [-9.236, 8.716, 5.346], [-7.694, 9.814, 5.376], [0.008, 4.35, 5.411], [1.549, 5.438, 5.371], [-4.605, 11.036, 6.907], [-3.111, 7.594, 6.917], [-4.663, 6.568, 6.943], [-6.145, 7.72, 6.908], [-3.109, 3.076, 6.943], [-1.428, 2.058, 6.961], [-7.659, 10.826, 6.972], [-1.617, 6.432, 6.985], [-6.167, 12.041, 6.95], [0.049, 3.287, 6.997], [0.016, 0.426, 8.147], [-6.224, 9.027, 8.23], [-3.21, 8.771, 8.324], [-3.306, 4.199, 8.361], [-4.625, 9.997, 8.42], [-4.737, 5.423, 8.434], [-1.778, 5.231, 8.498], [-0.299, 4.102, 8.639], [-4.58, 10.547, 9.828], [-8.918, 8.924, 9.852], [0.644, 4.969, 9.877], [-0.82, 2.937, 9.881], [-4.818, 5.854, 9.883], [-3.562, 3.374, 9.883], [-6.177, 8.485, 9.866], [-3.296, 8.08, 9.901], [-2.01, 5.524, 9.957], [-7.345, 11.106, 9.959], [-2.307, 2.294, 11.109], [-7.606, 7.884, 11.106], [-4.799, 7.494, 11.119], [-1.98, 7.123, 11.158], [0.437, 1.838, 11.167], [1.964, 3.993, 11.186], [-6.061, 10.102, 11.181], [-3.257, 9.687, 11.2], [-3.529, 4.946, 11.235], [-0.783, 4.491, 11.301], [-6.132, 8.485, 12.589], [-8.877, 8.925, 12.611], [-3.343, 8.086, 12.608], [-4.585, 10.678, 12.61], [-0.535, 7.661, 12.631], [-0.875, 2.842, 12.638], [-4.87, 5.926, 12.632], [-7.356, 11.114, 12.648], [0.695, 5.048, 12.67], [-2.083, 5.516, 12.673], [-3.263, 9.685, 14.089], [-4.813, 7.528, 14.076], [-7.577, 7.934, 14.075], [-6.036, 10.094, 14.086], [0.427, 1.824, 14.094], [-2.338, 2.297, 14.098], [1.977, 4.017, 14.104], [-0.785, 4.453, 14.122], [-3.561, 4.902, 14.106], [-2.028, 7.111, 14.093], [-3.342, 8.091, 15.547], [-4.87, 5.912, 15.549], [-4.572, 10.68, 15.555], [-6.12, 8.505, 15.556], [-8.879, 8.93, 15.563], [0.681, 5.023, 15.563], [-7.336, 11.102, 15.558], [-0.857, 2.843, 15.562], [-0.557, 7.658, 15.552], [-2.087, 5.478, 15.554], [-3.262, 9.684, 17.003], [-4.81, 7.524, 17.018], [-7.591, 7.935, 17.033], [-6.044, 10.094, 17.022], [0.424, 1.815, 17.026], [-2.341, 2.288, 17.028], [1.969, 3.995, 17.035], [-0.789, 4.45, 16.997], [-3.559, 4.898, 16.998], [-2.027, 7.112, 17.011]]}, "structure_relaxed_in_r2scan": {"lattice_angstrom": [[3.079, 4.354, 0.0], [-9.236, 8.707, 0.0], [-1.476, 2.466, 35.363]], "species": ["N", "N", "N", "N", "N", "N", "N", "N", "N", "N", "W", "W", "W", "W", "W", "W", "W", "W", "W", "W", "N", "N", "N", "N", "N", "N", "N", "N", "N", "N", "Si", "C", "C", "C", "C", "Si", "Si", "Si", "Si", "Si", "Si", "C", "C", "Si", "Si", "C", "C", "C", "Si", "C", "C", "Si", "C", "Si", "C", "Si", "Si", "C", "Si", "C", "C", "Si", "C", "Si", "C", "C", "Si", "Si", "Si", "Si", "C", "Si", "C", "Si", "C", "Si", "C", "Si", "C", "Si", "C", "Si", "C", "Si", "C", "Si", "C", "Si", "C", "Si", "C", "Si", "C", "Si", "C", "Si", "C", "Si", "C", "Si", "C", "Si", "C", "Si", "C", "Si", "C", "Si", "C", "Si", "C", "Si", "C", "Si", "C", "Si", "C", "Si", "C", "Si", "C", "Si", "C", "Si", "C", "Si", "C", "Si", "C", "Si", "C", "Si", "C", "Si", "C", "Si", "C", "Si", "C", "Si", "C", "Si", "C", "Si", "C", "Si", "C", "Si", "C", "Si", "C", "Si", "C", "C", "Si", "Si", "Si", "C", "C", "Si", "Si", "Si", "Si", "C", "C", "C", "Si", "N", "N", "N", "N", "N", "N", "N", "N", "N", "N", "W", "W", "W", "W", "W", "W", "W", "W", "W", "W", "N", "N", "N", "N", "N", "N", "N", "N", "N", "N", "W", "W", "W", "W", "W", "W", "W", "W", "W", "W", "N", "N", "N", "N", "N", "N", "N", "N", "N", "N", "W", "W", "W", "W", "W", "W", "W", "W", "W", "W"], "cartesian_positions_angstrom": [[-0.562, 3.206, -15.581], [-3.396, 3.567, -15.582], [-7.022, 11.347, -15.593], [-8.647, 9.148, -15.538], [-3.09, 8.283, -15.598], [-1.814, 5.707, -15.645], [1.003, 5.277, -15.592], [-5.885, 8.72, -15.522], [-4.635, 6.08, -15.572], [-4.321, 10.82, -15.562], [0.711, 2.109, -14.387], [-2.017, 2.58, -14.345], [-1.754, 7.322, -14.242], [-4.559, 7.683, -14.298], [-7.336, 8.109, -14.279], [-0.455, 4.75, -14.23], [-3.294, 5.126, -14.192], [-5.801, 10.264, -14.2], [-3.018, 9.835, -14.187], [2.269, 4.262, -14.173], [-0.528, 3.189, -13.02], [-4.624, 6.083, -12.978], [-3.323, 3.527, -12.951], [-1.802, 5.736, -12.958], [-4.404, 10.851, -12.959], [1.003, 5.39, -12.954], [-3.09, 8.207, -12.911], [-7.108, 11.319, -12.942], [-8.576, 9.27, -12.928], [-5.911, 8.553, -12.879], [1.165, 1.8, -11.751], [-0.276, 2.949, -11.578], [-3.206, 3.144, -11.52], [-3.078, 7.721, -11.498], [-6.028, 7.936, -11.499], [-1.787, 1.903, -11.477], [-1.668, 6.488, -11.417], [-4.63, 6.713, -11.398], [-4.591, 11.329, -11.318], [-0.093, 4.177, -10.081], [-3.133, 4.323, -10.039], [-7.682, 9.858, -10.036], [1.494, 5.186, -10.013], [-6.048, 12.92, -10.026], [-3.07, 8.834, -10.011], [-4.605, 5.509, -9.989], [-1.583, 5.352, -9.985], [-4.544, 9.983, -9.981], [-6.071, 8.923, -9.971], [-3.096, 3.2, -8.511], [-3.063, 7.658, -8.496], [-1.571, 2.055, -8.494], [-0.063, 3.178, -8.491], [-1.562, 6.497, -8.475], [-6.113, 7.718, -8.47], [1.529, 2.194, -8.483], [-4.601, 6.589, -8.453], [-6.143, 11.972, -8.415], [-4.568, 10.965, -8.407], [-4.606, 5.456, -6.941], [-1.558, 5.421, -6.936], [-3.086, 4.327, -6.954], [-7.696, 9.812, -6.933], [-0.034, 4.311, -6.95], [1.51, 5.397, -6.923], [-4.583, 9.828, -6.91], [-3.062, 8.723, -6.931], [0.001, 0.004, -6.911], [-6.135, 8.756, -6.914], [-4.605, 10.9, -5.373], [-6.144, 7.634, -5.39], [-1.544, 6.519, -5.393], [-3.087, 3.257, -5.4], [-4.61, 6.533, -5.39], [-3.073, 7.621, -5.396], [-7.697, 10.889, -5.387], [-6.154, 11.976, -5.377], [-1.554, 2.161, -5.394], [-0.014, 3.251, -5.395], [-6.157, 8.708, -3.848], [-4.618, 9.796, -3.848], [-3.079, 4.354, -3.848], [-1.539, 5.442, -3.848], [-3.079, 8.708, -3.848], [-4.618, 5.442, -3.848], [-9.236, 8.708, -3.848], [-7.696, 9.796, -3.848], [0.0, 4.354, -3.848], [1.539, 5.442, -3.848], [-4.618, 10.884, -2.309], [-6.157, 7.619, -2.309], [-1.539, 6.531, -2.309], [-3.079, 3.265, -2.309], [-4.618, 6.531, -2.309], [-3.079, 7.619, -2.309], [-7.696, 10.884, -2.309], [-6.157, 11.973, -2.309], [-1.539, 2.177, -2.309], [0.0, 3.265, -2.309], [-6.157, 8.708, -0.77], [-4.618, 9.796, -0.77], [-3.079, 4.354, -0.77], [-1.539, 5.442, -0.77], [-3.079, 8.708, -0.77], [-4.618, 5.442, -0.77], [-9.236, 8.708, -0.77], [-7.696, 9.796, -0.77], [0.0, 4.354, -0.77], [1.539, 5.442, -0.77], [-4.618, 10.884, 0.77], [-6.157, 7.619, 0.77], [-1.539, 6.531, 0.77], [-3.079, 3.265, 0.77], [-4.618, 6.531, 0.77], [-3.079, 7.619, 0.77], [-7.696, 10.884, 0.77], [-6.157, 11.973, 0.77], [-1.539, 2.177, 0.77], [0.0, 3.265, 0.77], [-6.157, 8.708, 2.309], [-4.618, 9.796, 2.309], [-3.079, 4.354, 2.309], [-1.539, 5.442, 2.309], [-3.079, 8.708, 2.309], [-4.618, 5.442, 2.309], [-9.236, 8.708, 2.309], [-7.696, 9.796, 2.309], [0.0, 4.354, 2.309], [1.539, 5.442, 2.309], [-4.618, 10.884, 3.848], [-6.157, 7.619, 3.848], [-1.539, 6.531, 3.848], [-3.079, 3.265, 3.848], [-4.618, 6.531, 3.848], [-3.079, 7.619, 3.848], [-7.696, 10.884, 3.848], [-6.157, 11.973, 3.848], [-1.539, 2.177, 3.848], [0.0, 3.265, 3.848], [-6.151, 8.765, 5.347], [-4.608, 9.85, 5.411], [-3.092, 4.296, 5.406], [-1.565, 5.393, 5.416], [-3.091, 8.72, 5.385], [-4.623, 5.431, 5.42], [-9.235, 8.721, 5.351], [-7.698, 9.811, 5.359], [0.019, 4.346, 5.416], [1.55, 5.443, 5.356], [-4.606, 11.052, 6.913], [-3.119, 7.607, 6.913], [-4.668, 6.57, 6.948], [-6.141, 7.73, 6.897], [-3.12, 3.097, 6.923], [-1.453, 2.066, 6.957], [-7.659, 10.773, 7.018], [-1.622, 6.444, 6.975], [-6.176, 12.045, 6.936], [0.058, 3.279, 6.984], [-0.05, 0.423, 8.107], [-6.183, 9.053, 8.219], [-3.189, 8.77, 8.342], [-3.299, 4.2, 8.362], [-4.583, 10.015, 8.429], [-4.726, 5.431, 8.449], [-1.777, 5.25, 8.476], [-0.292, 4.122, 8.596], [-4.569, 10.57, 9.81], [-8.915, 8.972, 9.792], [0.634, 5.008, 9.827], [-0.841, 2.956, 9.822], [-4.827, 5.859, 9.877], [-3.585, 3.37, 9.871], [-6.17, 8.496, 9.843], [-3.29, 8.089, 9.913], [-2.023, 5.544, 9.918], [-7.349, 11.15, 9.865], [-2.313, 2.317, 11.084], [-7.583, 7.909, 11.132], [-4.782, 7.495, 11.113], [-1.986, 7.112, 11.214], [0.446, 1.871, 11.079], [1.97, 4.03, 11.102], [-6.044, 10.1, 11.105], [-3.25, 9.664, 11.23], [-3.51, 4.926, 11.211], [-0.783, 4.494, 11.222], [-6.1, 8.518, 12.46], [-8.883, 8.985, 12.439], [-3.364, 8.059, 12.453], [-4.618, 10.67, 12.394], [-0.513, 7.651, 12.519], [-0.875, 2.858, 12.552], [-4.852, 5.913, 12.54], [-7.322, 11.153, 12.522], [0.681, 5.064, 12.571], [-2.06, 5.505, 12.567], [-3.11, 9.965, 15.451], [-4.788, 7.558, 13.964], [-7.216, 8.126, 15.527], [-5.897, 10.118, 13.988], [0.507, 1.838, 13.941], [-2.325, 2.264, 14.03], [2.046, 4.037, 13.975], [-0.771, 4.444, 13.992], [-3.617, 4.894, 14.062], [-2.384, 7.29, 15.502], [-3.315, 8.139, 17.059], [-4.92, 6.09, 16.95], [-4.432, 10.848, 16.953], [-6.043, 8.584, 17.1], [-9.0, 9.092, 15.348], [0.664, 5.004, 15.266], [-7.252, 11.165, 15.18], [-0.812, 2.82, 15.326], [-0.458, 7.609, 15.298], [-2.056, 5.324, 15.388], [-3.182, 9.743, 18.315], [-4.75, 7.583, 18.319], [-7.593, 8.068, 18.296], [-6.384, 10.501, 16.827], [0.09, 1.658, 16.9], [-2.126, 2.453, 18.267], [1.796, 3.999, 18.294], [-0.619, 4.65, 16.907], [-3.475, 4.632, 16.796], [-1.891, 7.109, 18.241]]}}, {"contact_face": "(0001)", "contact_strains_percent": [2.2, -6.8], "area_angstrom2": 67.0, "formula": "C68N50Si74W40", "electron_barrier_eV": 0.56, "hole_barrier_eV": 1.66, "interface_energy_J_per_m2": -0.33, "rough_electron_barriers_at_the_semiconductors_upper_and_lower_faces_from_the_field_in_its_middle_eV": [0.81, 0.31], "k_mesh": [4, 4, 1], "largest_force_eV_per_angstrom": 0.166, "relaxation_settled": true, "thickest_mixed_layer_angstrom": 0.2, "contact_atoms": 90, "contact_atoms_over_3.6_angstrom_from_the_semiconductors": 50, "structure_from_the_learned_potential": {"lattice_angstrom": [[-6.157, 4.354, 0.0], [-3.079, -8.707, 0.0], [2.549, 2.421, 35.635]], "species": ["N", "N", "N", "N", "N", "N", "N", "N", "N", "N", "W", "W", "W", "W", "W", "W", "W", "W", "W", "W", "N", "N", "N", "N", "N", "N", "N", "N", "N", "N", "Si", "Si", "C", "C", "Si", "Si", "Si", "Si", "C", "Si", "C", "C", "Si", "C", "C", "Si", "Si", "C", "C", "Si", "Si", "Si", "C", "Si", "Si", "C", "C", "C", "C", "Si", "C", "C", "Si", "C", "Si", "Si", "Si", "Si", "C", "Si", "C", "Si", "C", "Si", "C", "Si", "C", "Si", "C", "Si", "C", "Si", "C", "Si", "C", "Si", "C", "Si", "C", "Si", "C", "Si", "C", "Si", "C", "Si", "C", "Si", "C", "Si", "C", "Si", "C", "Si", "C", "Si", "C", "Si", "C", "Si", "C", "Si", "C", "Si", "C", "Si", "C", "Si", "C", "Si", "C", "Si", "C", "Si", "C", "Si", "C", "Si", "C", "Si", "C", "Si", "C", "Si", "C", "Si", "C", "Si", "C", "Si", "C", "Si", "C", "Si", "C", "Si", "C", "Si", "C", "C", "C", "C", "Si", "Si", "Si", "Si", "C", "C", "Si", "Si", "C", "C", "Si", "Si", "C", "C", "Si", "Si", "Si", "N", "Si", "C", "Si", "N", "N", "N", "N", "N", "N", "N", "N", "N", "W", "W", "W", "W", "W", "W", "W", "W", "W", "W", "N", "N", "N", "N", "N", "N", "N", "N", "N", "N", "W", "W", "W", "W", "W", "W", "W", "W", "W", "W", "N", "N", "N", "N", "N", "N", "N", "N", "N", "N", "W", "W", "W", "W", "W", "W", "W", "W", "W", "W"], "cartesian_positions_angstrom": [[-6.324, 3.3, -15.711], [-5.701, 0.646, -15.711], [-7.84, -1.082, -15.683], [-7.252, -3.706, -15.693], [-5.035, -1.971, -15.682], [-2.938, -0.19, -15.65], [-2.292, -2.851, -15.672], [-4.48, -4.568, -15.663], [-3.872, -7.172, -15.672], [-3.52, 2.401, -15.628], [-5.192, 2.148, -14.335], [-6.681, -2.234, -14.318], [-1.788, -1.348, -14.282], [-4.534, -0.48, -14.239], [-3.323, -5.714, -14.233], [-8.891, -3.917, -14.215], [-3.905, -3.143, -14.193], [-7.268, 0.351, -14.161], [-6.111, -4.854, -14.14], [-2.45, 1.237, -14.096], [-6.339, 3.311, -13.025], [-5.085, -1.988, -13.003], [-2.216, -2.854, -12.954], [-4.485, -4.652, -12.927], [-7.264, -3.619, -12.934], [-7.821, -1.175, -12.911], [-5.612, 0.72, -12.909], [-2.976, -0.36, -12.866], [-3.684, 2.371, -12.859], [-3.925, -7.083, -12.847], [-7.338, -2.38, -11.677], [-4.901, 1.844, -11.668], [-6.292, 3.075, -11.562], [-3.136, -0.925, -11.479], [-1.774, -2.218, -11.398], [-4.409, -5.986, -11.374], [-4.855, -1.822, -11.272], [-3.118, -8.678, -10.129], [-7.692, -3.297, -10.087], [-6.049, -4.445, -10.062], [-4.584, -7.5, -10.052], [-1.57, -3.425, -10.036], [-3.168, -4.452, -10.01], [-4.616, -3.196, -10.006], [-4.621, 1.113, -10.006], [-3.029, 0.146, -9.994], [-6.107, -0.092, -9.96], [-6.181, 3.281, -8.549], [-3.059, -1.067, -8.506], [-1.543, -2.205, -8.486], [-7.704, -2.206, -8.487], [-4.631, 2.22, -8.483], [-6.15, -5.437, -8.455], [-4.611, -6.532, -8.438], [-4.598, -2.172, -8.434], [-3.079, -5.46, -8.427], [-6.162, -1.119, -8.427], [-4.624, 1.098, -6.951], [-7.702, -3.281, -6.948], [-3.091, -8.714, -6.954], [-1.537, -3.261, -6.932], [-4.605, -3.268, -6.919], [-3.078, 0.003, -6.933], [-1.543, 1.08, -6.918], [-6.153, -4.352, -6.926], [-3.069, -4.358, -6.912], [-6.159, 0.005, -6.912], [-4.616, -2.176, -5.38], [-6.156, -5.442, -5.39], [-4.617, 2.178, -5.391], [-6.159, -1.092, -5.387], [-1.54, -2.172, -5.386], [-3.075, -5.446, -5.383], [-4.617, -6.532, -5.381], [-3.082, -1.085, -5.395], [-7.699, -2.184, -5.392], [-6.157, 3.266, -5.405], [-3.079, -0.0, -3.848], [-4.618, -3.265, -3.848], [-6.157, -4.354, -3.848], [-4.618, 1.088, -3.848], [0.0, 0.0, -3.848], [-1.539, -3.265, -3.848], [-3.079, -4.354, -3.848], [-1.539, 1.088, -3.848], [-6.157, 0.0, -3.848], [-7.696, -3.265, -3.848], [-4.618, -6.531, -2.309], [-3.079, -1.088, -2.309], [-4.618, -2.177, -2.309], [-6.157, -5.442, -2.309], [-7.696, -2.177, -2.309], [-6.157, 3.265, -2.309], [-1.539, -2.177, -2.309], [-3.079, -5.442, -2.309], [-4.618, 2.177, -2.309], [-6.157, -1.088, -2.309], [-3.079, -4.354, -0.77], [-1.539, 1.088, -0.77], [-3.079, -0.0, -0.77], [-4.618, -3.265, -0.77], [-6.157, 0.0, -0.77], [-7.696, -3.265, -0.77], [0.0, 0.0, -0.77], [-1.539, -3.265, -0.77], [-6.157, -4.354, -0.77], [-4.618, 1.088, -0.77], [-1.539, -2.177, 0.77], [-3.079, -5.442, 0.77], [-4.618, -6.531, 0.77], [-3.079, -1.088, 0.77], [-4.618, 2.177, 0.77], [-6.157, -1.088, 0.77], [-7.696, -2.177, 0.77], [-6.157, 3.265, 0.77], [-4.618, -2.177, 0.77], [-6.157, -5.442, 0.77], [0.0, 0.0, 2.309], [-1.539, -3.265, 2.309], [-3.079, -4.354, 2.309], [-1.539, 1.088, 2.309], [-6.157, -4.354, 2.309], [-4.618, 1.088, 2.309], [-6.157, -0.0, 2.309], [-7.696, -3.265, 2.309], [-3.079, 0.0, 2.309], [-4.618, -3.265, 2.309], [-7.696, -2.177, 3.848], [-6.157, 3.265, 3.848], [-1.539, -2.177, 3.848], [-3.079, -5.442, 3.848], [-4.618, -2.177, 3.848], [-6.157, -5.442, 3.848], [-4.618, 2.177, 3.848], [-6.157, -1.088, 3.848], [-4.618, -6.531, 3.848], [-3.079, -1.088, 3.848], [-6.156, 0.003, 5.382], [-7.709, -3.251, 5.382], [0.012, -0.018, 5.412], [-1.535, -3.268, 5.38], [-3.068, -0.013, 5.397], [-4.626, -3.249, 5.406], [-6.173, -4.342, 5.39], [-4.61, 1.075, 5.383], [-3.086, -4.34, 5.394], [-1.53, 1.073, 5.382], [-4.605, -6.51, 6.895], [-6.16, -5.462, 6.898], [-6.167, -1.053, 6.906], [-3.055, -1.108, 6.932], [-3.099, -5.388, 6.93], [-1.535, -2.224, 6.944], [-4.6, 2.124, 6.945], [-4.642, -2.152, 6.969], [-7.698, -2.145, 6.958], [-6.145, 3.233, 6.983], [-7.624, -3.221, 8.41], [-6.221, -4.35, 8.432], [-9.126, -4.196, 8.465], [-4.533, -7.538, 8.467], [-4.558, 0.952, 8.522], [-2.895, -0.067, 8.527], [-6.17, -0.11, 8.542], [-4.757, -3.17, 8.572], [-1.598, -3.335, 8.581], [-3.262, -4.362, 8.579], [-1.642, -1.826, 9.73], [-4.42, -6.148, 9.756], [-6.136, -5.56, 9.762], [-4.567, 2.198, 9.886], [-6.057, 3.354, 9.916], [-5.735, -2.058, 9.924], [-6.68, -2.969, 11.271], [-3.594, -6.486, 11.313], [-4.714, -1.335, 11.339], [-5.93, 3.851, 11.318], [-5.136, 1.403, 11.38], [-1.934, -2.154, 11.403], [-2.518, 0.525, 11.459], [-4.101, -3.928, 11.444], [-7.438, -0.415, 11.455], [-8.422, -3.301, 12.444], [-4.112, 0.194, 12.615], [-2.921, -5.041, 12.622], [-5.688, -4.2, 12.608], [-6.9, 1.055, 12.64], [-3.555, -2.44, 12.64], [-1.386, -0.656, 12.679], [-6.314, -1.544, 12.691], [-5.07, -6.776, 12.75], [-4.781, 2.832, 12.763], [-3.417, -6.5, 14.107], [-6.842, -3.031, 14.11], [-1.894, -2.151, 14.108], [-5.932, 3.988, 14.096], [-4.669, -1.281, 14.096], [-4.066, -3.898, 14.13], [-7.447, -0.393, 14.134], [-5.293, 1.315, 14.145], [-6.231, -5.632, 14.136], [-2.535, 0.454, 14.183], [-8.45, -3.275, 15.506], [-5.044, -6.763, 15.597], [-6.293, -1.551, 15.568], [-2.921, -5.028, 15.574], [-5.686, -4.144, 15.538], [-6.899, 1.08, 15.573], [-3.522, -2.413, 15.563], [-4.779, 2.814, 15.601], [-1.36, -0.675, 15.577], [-4.159, 0.196, 15.562], [-5.911, 3.958, 17.017], [-2.525, 0.462, 17.041], [-6.84, -3.02, 17.031], [-3.448, -6.495, 17.042], [-6.221, -5.633, 17.012], [-7.453, -0.406, 17.022], [-4.067, -3.887, 17.025], [-5.303, 1.335, 17.051], [-1.912, -2.148, 17.036], [-4.683, -1.284, 17.015], [-8.478, -3.283, 18.464], [-5.065, -6.759, 18.495], [-6.302, -1.526, 18.485], [-2.928, -5.016, 18.533], [-5.676, -4.153, 18.446], [-6.928, 1.071, 18.496], [-3.545, -2.417, 18.516], [-4.773, 2.819, 18.512], [-1.358, -0.676, 18.5], [-4.149, 0.195, 18.466]]}, "structure_relaxed_in_r2scan": {"lattice_angstrom": [[-6.157, 4.354, 0.0], [-3.079, -8.707, 0.0], [1.514, 3.15, 36.176]], "species": ["N", "N", "N", "N", "N", "N", "N", "N", "N", "N", "W", "W", "W", "W", "W", "W", "W", "W", "W", "W", "N", "N", "N", "N", "N", "N", "N", "N", "N", "N", "Si", "Si", "C", "C", "Si", "Si", "Si", "Si", "C", "Si", "C", "C", "Si", "C", "C", "Si", "Si", "C", "C", "Si", "Si", "Si", "C", "Si", "Si", "C", "C", "C", "C", "Si", "C", "C", "Si", "C", "Si", "Si", "Si", "Si", "C", "Si", "C", "Si", "C", "Si", "C", "Si", "C", "Si", "C", "Si", "C", "Si", "C", "Si", "C", "Si", "C", "Si", "C", "Si", "C", "Si", "C", "Si", "C", "Si", "C", "Si", "C", "Si", "C", "Si", "C", "Si", "C", "Si", "C", "Si", "C", "Si", "C", "Si", "C", "Si", "C", "Si", "C", "Si", "C", "Si", "C", "Si", "C", "Si", "C", "Si", "C", "Si", "C", "Si", "C", "Si", "C", "Si", "C", "Si", "C", "Si", "C", "Si", "C", "Si", "C", "Si", "C", "Si", "C", "Si", "C", "C", "C", "C", "Si", "Si", "Si", "Si", "C", "C", "Si", "Si", "C", "C", "Si", "Si", "C", "C", "Si", "Si", "Si", "N", "Si", "C", "Si", "N", "N", "N", "N", "N", "N", "N", "N", "N", "W", "W", "W", "W", "W", "W", "W", "W", "W", "W", "N", "N", "N", "N", "N", "N", "N", "N", "N", "N", "W", "W", "W", "W", "W", "W", "W", "W", "W", "W", "N", "N", "N", "N", "N", "N", "N", "N", "N", "N", "W", "W", "W", "W", "W", "W", "W", "W", "W", "W"], "cartesian_positions_angstrom": [[-6.337, 3.325, -15.5], [-5.676, 0.651, -15.737], [-7.766, -1.118, -15.554], [-7.263, -3.744, -15.683], [-5.048, -2.012, -15.626], [-2.957, -0.233, -15.573], [-2.285, -2.939, -15.562], [-4.532, -4.615, -15.483], [-3.886, -7.191, -15.651], [-3.483, 2.391, -15.517], [-5.174, 2.131, -14.365], [-6.665, -2.278, -14.294], [-1.794, -1.394, -14.3], [-4.547, -0.51, -14.259], [-3.312, -5.748, -14.269], [-8.903, -3.951, -14.194], [-3.914, -3.178, -14.159], [-7.254, 0.314, -14.164], [-6.094, -4.886, -14.126], [-2.432, 1.208, -14.12], [-6.327, 3.284, -13.006], [-5.064, -1.996, -13.004], [-2.216, -2.885, -12.962], [-4.464, -4.693, -12.902], [-7.24, -3.682, -12.934], [-7.778, -1.218, -12.902], [-5.604, 0.704, -12.939], [-2.968, -0.372, -12.875], [-3.665, 2.331, -12.854], [-3.89, -7.101, -12.858], [-7.278, -2.457, -11.672], [-4.899, 1.816, -11.683], [-6.29, 3.052, -11.564], [-3.138, -0.935, -11.503], [-1.78, -2.243, -11.409], [-4.419, -5.974, -11.411], [-4.905, -1.818, -11.254], [-3.125, -8.681, -10.124], [-7.704, -3.309, -10.077], [-6.043, -4.435, -10.051], [-4.584, -7.494, -10.064], [-1.568, -3.435, -10.033], [-3.181, -4.437, -10.005], [-4.619, -3.19, -9.983], [-4.599, 1.131, -10.005], [-3.021, 0.143, -10.007], [-6.072, -0.077, -9.943], [-6.186, 3.277, -8.544], [-3.056, -1.065, -8.507], [-1.543, -2.207, -8.485], [-7.704, -2.202, -8.488], [-4.63, 2.228, -8.485], [-6.154, -5.43, -8.446], [-4.615, -6.534, -8.449], [-4.602, -2.159, -8.436], [-3.086, -5.456, -8.428], [-6.163, -1.111, -8.404], [-4.626, 1.098, -6.956], [-7.706, -3.276, -6.945], [-3.092, -8.716, -6.954], [-1.543, -3.261, -6.932], [-4.605, -3.259, -6.917], [-3.078, 0.004, -6.935], [-1.543, 1.082, -6.924], [-6.153, -4.344, -6.922], [-3.074, -4.358, -6.913], [-6.165, 0.005, -6.903], [-4.619, -2.176, -5.38], [-6.155, -5.44, -5.387], [-4.616, 2.178, -5.396], [-6.161, -1.092, -5.377], [-1.544, -2.173, -5.39], [-3.077, -5.443, -5.38], [-4.616, -6.531, -5.385], [-3.084, -1.086, -5.392], [-7.702, -2.182, -5.392], [-6.16, 3.262, -5.402], [-3.079, 0.0, -3.848], [-4.618, -3.265, -3.848], [-6.157, -4.354, -3.848], [-4.618, 1.088, -3.848], [0.0, 0.0, -3.848], [-1.539, -3.265, -3.848], [-3.079, -4.354, -3.848], [-1.539, 1.088, -3.848], [-6.157, 0.0, -3.848], [-7.696, -3.265, -3.848], [-4.618, -6.531, -2.309], [-3.079, -1.088, -2.309], [-4.618, -2.177, -2.309], [-6.157, -5.442, -2.309], [-7.696, -2.177, -2.309], [-6.157, 3.265, -2.309], [-1.539, -2.177, -2.309], [-3.079, -5.442, -2.309], [-4.618, 2.177, -2.309], [-6.157, -1.088, -2.309], [-3.079, -4.354, -0.77], [-1.539, 1.088, -0.77], [-3.079, 0.0, -0.77], [-4.618, -3.265, -0.77], [-6.157, 0.0, -0.77], [-7.696, -3.265, -0.77], [0.0, 0.0, -0.77], [-1.539, -3.265, -0.77], [-6.157, -4.354, -0.77], [-4.618, 1.088, -0.77], [-1.539, -2.177, 0.77], [-3.079, -5.442, 0.77], [-4.618, -6.531, 0.77], [-3.079, -1.088, 0.77], [-4.618, 2.177, 0.77], [-6.157, -1.088, 0.77], [-7.696, -2.177, 0.77], [-6.157, 3.265, 0.77], [-4.618, -2.177, 0.77], [-6.157, -5.442, 0.77], [0.0, 0.0, 2.309], [-1.539, -3.265, 2.309], [-3.079, -4.354, 2.309], [-1.539, 1.088, 2.309], [-6.157, -4.354, 2.309], [-4.618, 1.088, 2.309], [-6.157, 0.0, 2.309], [-7.696, -3.265, 2.309], [-3.079, 0.0, 2.309], [-4.618, -3.265, 2.309], [-7.696, -2.177, 3.848], [-6.157, 3.265, 3.848], [-1.539, -2.177, 3.848], [-3.079, -5.442, 3.848], [-4.618, -2.177, 3.848], [-6.157, -5.442, 3.848], [-4.618, 2.177, 3.848], [-6.157, -1.088, 3.848], [-4.618, -6.531, 3.848], [-3.079, -1.088, 3.848], [-6.161, 0.013, 5.376], [-7.707, -3.26, 5.387], [0.012, -0.024, 5.414], [-1.536, -3.255, 5.386], [-3.072, -0.016, 5.402], [-4.629, -3.254, 5.402], [-6.166, -4.354, 5.377], [-4.617, 1.071, 5.383], [-3.085, -4.336, 5.396], [-1.524, 1.062, 5.382], [-4.59, -6.53, 6.891], [-6.162, -5.511, 6.86], [-6.174, -1.036, 6.896], [-3.068, -1.095, 6.942], [-3.096, -5.391, 6.931], [-1.546, -2.203, 6.956], [-4.608, 2.101, 6.948], [-4.654, -2.145, 6.952], [-7.691, -2.129, 6.911], [-6.124, 3.251, 7.01], [-7.557, -3.203, 8.443], [-6.18, -4.447, 8.352], [-9.119, -4.183, 8.49], [-4.52, -7.525, 8.486], [-4.587, 0.95, 8.567], [-2.911, -0.056, 8.534], [-6.211, -0.092, 8.551], [-4.817, -3.203, 8.502], [-1.604, -3.289, 8.596], [-3.272, -4.321, 8.568], [-1.624, -1.783, 9.745], [-4.413, -6.118, 9.755], [-6.132, -5.554, 9.748], [-4.566, 2.203, 9.916], [-6.026, 3.399, 9.947], [-6.275, -2.288, 9.598], [-6.685, -2.858, 11.269], [-3.554, -6.345, 11.32], [-4.616, -1.118, 11.505], [-5.903, 3.962, 11.32], [-5.095, 1.523, 11.468], [-1.889, -2.01, 11.441], [-2.508, 0.681, 11.528], [-4.059, -3.778, 11.471], [-7.389, -0.268, 11.462], [-8.408, -3.18, 12.498], [-4.076, 0.349, 12.766], [-2.864, -4.89, 12.6], [-5.637, -4.053, 12.636], [-6.86, 1.203, 12.688], [-3.508, -2.28, 12.694], [-1.343, -0.511, 12.688], [-6.229, -1.393, 12.664], [-5.032, -6.626, 12.777], [-4.73, 2.966, 12.799], [-3.339, -6.369, 14.038], [-6.76, -2.882, 14.063], [-1.845, -1.995, 14.099], [-5.879, 4.103, 14.108], [-4.592, -1.128, 14.164], [-4.025, -3.758, 14.135], [-7.363, -0.25, 14.113], [-5.21, 1.47, 14.217], [-6.179, -5.481, 14.186], [-2.494, 0.624, 14.239], [-8.387, -3.162, 15.468], [-5.028, -6.625, 15.587], [-6.222, -1.383, 15.548], [-2.829, -4.884, 15.493], [-5.602, -4.029, 15.556], [-6.872, 1.205, 15.563], [-3.49, -2.284, 15.581], [-4.734, 2.927, 15.667], [-1.308, -0.497, 15.552], [-4.042, 0.347, 15.875], [-5.888, 4.134, 16.985], [-3.466, 0.82, 17.93], [-6.789, -2.862, 16.678], [-3.341, -6.347, 16.663], [-6.2, -5.472, 16.945], [-7.45, -0.317, 16.878], [-3.941, -3.842, 16.886], [-5.43, 1.449, 16.921], [-1.869, -1.928, 16.752], [-4.683, -1.267, 16.932], [-9.585, -2.756, 18.37], [-6.041, -6.167, 19.005], [-7.458, -1.014, 19.1], [-3.996, -4.32, 19.13], [-6.847, -3.784, 18.355], [-8.086, 1.439, 18.376], [-4.688, -1.785, 19.094], [-5.887, 3.495, 19.122], [-2.416, -0.212, 19.199], [-5.279, 0.902, 18.986]]}}, {"contact_face": "(10-11)", "contact_strains_percent": [-0.9, -6.5], "area_angstrom2": 40.2, "formula": "C43N30Si45W24", "electron_barrier_eV": 0.5, "hole_barrier_eV": 1.72, "interface_energy_J_per_m2": 0.13, "rough_electron_barriers_at_the_semiconductors_upper_and_lower_faces_from_the_field_in_its_middle_eV": [1.03, -0.02], "k_mesh": [6, 4, 1], "largest_force_eV_per_angstrom": 0.094, "relaxation_settled": true, "thickest_mixed_layer_angstrom": 0.4, "contact_atoms": 54, "contact_atoms_over_3.6_angstrom_from_the_semiconductors": 34, "structure_from_the_learned_potential": {"lattice_angstrom": [[3.079, 4.354, 0.0], [-6.157, 4.354, 0.0], [3.335, -0.837, 36.372]], "species": ["N", "N", "N", "N", "W", "W", "W", "W", "N", "N", "N", "N", "C", "Si", "C", "Si", "Si", "N", "C", "Si", "Si", "C", "C", "Si", "C", "C", "Si", "Si", "Si", "C", "C", "C", "Si", "C", "Si", "Si", "Si", "C", "Si", "C", "Si", "C", "Si", "C", "Si", "C", "Si", "C", "Si", "C", "Si", "C", "Si", "C", "Si", "C", "Si", "C", "Si", "C", "Si", "C", "Si", "C", "Si", "C", "Si", "C", "Si", "C", "Si", "C", "Si", "C", "Si", "C", "Si", "C", "Si", "C", "Si", "C", "Si", "C", "C", "Si", "Si", "Si", "C", "C", "Si", "C", "C", "C", "Si", "Si", "N", "Si", "Si", "Si", "C", "C", "N", "N", "N", "W", "W", "N", "W", "W", "N", "N", "N", "N", "W", "W", "W", "W", "N", "N", "N", "N", "W", "W", "W", "W", "N", "N", "N", "N", "W", "W", "W", "W", "N", "N", "N", "N", "W", "W", "W", "W"], "cartesian_positions_angstrom": [[-2.576, 6.226, -14.891], [1.282, 5.116, -14.775], [-4.072, 4.005, -14.78], [-0.268, 2.957, -14.747], [-0.438, 6.355, -14.413], [1.87, 3.038, -14.403], [-1.963, 4.236, -14.338], [0.332, 0.829, -14.324], [-4.728, 6.042, -12.998], [-3.303, 8.23, -12.891], [-1.264, 5.41, -12.875], [-2.396, 2.894, -12.842], [-3.085, 7.619, -11.588], [-1.532, 6.444, -11.528], [-3.126, 3.198, -11.498], [1.476, 2.269, -11.43], [-1.502, 2.358, -11.381], [-0.003, 3.202, -11.275], [1.556, 5.392, -10.081], [-3.092, 4.378, -10.052], [-6.117, 4.355, -10.037], [-4.614, 5.458, -10.003], [-1.553, 5.421, -9.984], [-0.007, 4.355, -9.968], [-3.084, 3.262, -8.509], [-3.074, 7.62, -8.497], [-1.538, 2.176, -8.469], [-1.541, 6.526, -8.458], [1.54, 2.181, -8.446], [0.0, 3.274, -8.44], [-1.54, 1.086, -6.941], [-4.614, 5.439, -6.93], [-3.077, 4.348, -6.94], [-1.541, 5.442, -6.925], [0.002, 0.0, -6.936], [-0.003, 4.355, -6.906], [-1.541, 6.532, -5.384], [-3.078, 3.264, -5.399], [-4.617, 6.529, -5.383], [-3.08, 7.62, -5.398], [-1.539, 2.177, -5.386], [0.001, 3.263, -5.383], [-3.079, 4.354, -3.848], [-1.539, 5.442, -3.848], [-6.157, 4.354, -3.848], [-4.618, 5.442, -3.848], [0.0, 4.354, -3.848], [-1.539, 1.088, -3.848], [-1.539, 6.531, -2.309], [-3.079, 3.265, -2.309], [-4.618, 6.531, -2.309], [-3.079, 7.619, -2.309], [-1.539, 2.177, -2.309], [0.0, 3.265, -2.309], [-3.079, 4.354, -0.77], [-1.539, 5.442, -0.77], [-6.157, 4.354, -0.77], [-4.618, 5.442, -0.77], [0.0, 4.354, -0.77], [-1.539, 1.088, -0.77], [-1.539, 6.531, 0.77], [-3.079, 3.265, 0.77], [-4.618, 6.531, 0.77], [-3.079, 7.619, 0.77], [-1.539, 2.177, 0.77], [0.0, 3.265, 0.77], [-3.079, 4.354, 2.309], [-1.539, 5.442, 2.309], [-6.157, 4.354, 2.309], [-4.618, 5.442, 2.309], [0.0, 4.354, 2.309], [-1.539, 1.088, 2.309], [-1.539, 6.531, 3.848], [-3.079, 3.265, 3.848], [-4.618, 6.531, 3.848], [-3.079, 7.619, 3.848], [-1.539, 2.177, 3.848], [0.0, 3.265, 3.848], [-3.076, 4.347, 5.408], [-1.54, 5.444, 5.39], [-6.158, 4.35, 5.399], [-4.616, 5.435, 5.39], [0.002, 4.358, 5.369], [-1.539, 1.092, 5.393], [0.006, 3.273, 6.877], [1.543, 2.167, 6.93], [-1.547, 6.531, 6.942], [-1.533, 2.182, 6.94], [-3.08, 7.619, 6.944], [-3.08, 3.263, 6.964], [-0.01, 4.382, 8.402], [-1.556, 5.432, 8.472], [-4.614, 5.419, 8.487], [-1.533, 1.072, 8.502], [0.001, -0.006, 8.511], [-3.078, 4.338, 8.553], [-0.024, 3.216, 9.639], [1.458, 2.299, 9.915], [-1.416, 2.254, 9.976], [-1.558, 6.515, 10.038], [-3.143, 7.658, 10.038], [-3.024, 3.17, 10.039], [-1.021, 1.72, 11.706], [0.529, 3.917, 12.135], [-3.364, 5.092, 12.166], [2.592, 4.078, 12.175], [-2.882, 3.112, 12.22], [-1.824, 7.247, 12.242], [-1.34, 5.278, 12.321], [1.002, 1.927, 12.339], [-1.631, 3.781, 13.891], [-0.069, 6.002, 13.901], [-5.505, 4.877, 13.935], [-3.935, 7.095, 13.94], [-1.08, 1.772, 14.144], [0.48, 3.968, 14.183], [-3.38, 5.044, 14.228], [-1.834, 7.233, 14.264], [1.656, 4.761, 15.805], [0.112, 2.568, 15.798], [-3.71, 3.656, 15.867], [-2.176, 5.819, 15.859], [-1.6, 3.784, 16.131], [-0.067, 5.968, 16.139], [-3.937, 7.073, 16.14], [-5.479, 4.901, 16.141], [-1.941, 2.394, 17.764], [-0.402, 4.568, 17.76], [-4.254, 5.665, 17.779], [-2.717, 7.838, 17.785], [-2.152, 5.8, 18.059], [-3.695, 3.64, 18.073], [1.706, 4.709, 18.078], [0.172, 2.536, 18.073], [-2.508, 4.42, 19.686], [-0.976, 6.596, 19.665], [1.349, 3.324, 19.692], [-0.173, 1.157, 19.683], [-2.716, 7.834, 20.051], [-4.226, 5.644, 20.029], [-1.934, 2.4, 19.988], [-0.408, 4.549, 19.999]]}, "structure_relaxed_in_r2scan": {"lattice_angstrom": [[3.079, 4.354, 0.0], [-6.157, 4.354, 0.0], [3.386, -0.915, 36.457]], "species": ["N", "N", "N", "N", "W", "W", "W", "W", "N", "N", "N", "N", "C", "Si", "C", "Si", "Si", "N", "C", "Si", "Si", "C", "C", "Si", "C", "C", "Si", "Si", "Si", "C", "C", "C", "Si", "C", "Si", "Si", "Si", "C", "Si", "C", "Si", "C", "Si", "C", "Si", "C", "Si", "C", "Si", "C", "Si", "C", "Si", "C", "Si", "C", "Si", "C", "Si", "C", "Si", "C", "Si", "C", "Si", "C", "Si", "C", "Si", "C", "Si", "C", "Si", "C", "Si", "C", "Si", "C", "Si", "C", "Si", "C", "Si", "C", "C", "Si", "Si", "Si", "C", "C", "Si", "C", "C", "C", "Si", "Si", "N", "Si", "Si", "Si", "C", "C", "N", "N", "N", "W", "W", "N", "W", "W", "N", "N", "N", "N", "W", "W", "W", "W", "N", "N", "N", "N", "W", "W", "W", "W", "N", "N", "N", "N", "W", "W", "W", "W", "N", "N", "N", "N", "W", "W", "W", "W"], "cartesian_positions_angstrom": [[-2.605, 6.235, -14.942], [1.297, 5.133, -14.765], [-4.085, 4.016, -14.834], [-0.274, 2.932, -14.736], [-0.442, 6.382, -14.429], [1.865, 3.036, -14.403], [-1.984, 4.256, -14.37], [0.308, 0.848, -14.323], [-4.712, 6.04, -13.006], [-3.298, 8.236, -12.901], [-1.273, 5.431, -12.906], [-2.405, 2.924, -12.851], [-3.074, 7.613, -11.585], [-1.529, 6.439, -11.528], [-3.097, 3.173, -11.475], [1.489, 2.265, -11.425], [-1.476, 2.32, -11.434], [0.006, 3.201, -11.273], [1.559, 5.397, -10.065], [-3.084, 4.374, -10.049], [-6.122, 4.354, -10.031], [-4.612, 5.452, -9.991], [-1.547, 5.418, -9.98], [-0.003, 4.355, -9.975], [-3.084, 3.259, -8.503], [-3.071, 7.616, -8.486], [-1.536, 2.18, -8.48], [-1.54, 6.524, -8.46], [1.541, 2.183, -8.449], [0.002, 3.274, -8.439], [-1.538, 1.087, -6.943], [-4.614, 5.44, -6.928], [-3.077, 4.347, -6.94], [-1.54, 5.441, -6.923], [0.004, -0.0, -6.936], [-0.003, 4.353, -6.91], [-1.541, 6.53, -5.384], [-3.078, 3.263, -5.398], [-4.616, 6.528, -5.383], [-3.08, 7.621, -5.396], [-1.538, 2.177, -5.388], [0.002, 3.264, -5.383], [-3.079, 4.354, -3.848], [-1.539, 5.442, -3.848], [-6.157, 4.354, -3.848], [-4.618, 5.442, -3.848], [0.0, 4.354, -3.848], [-1.539, 1.088, -3.848], [-1.539, 6.531, -2.309], [-3.079, 3.265, -2.309], [-4.618, 6.531, -2.309], [-3.079, 7.619, -2.309], [-1.539, 2.177, -2.309], [0.0, 3.265, -2.309], [-3.079, 4.354, -0.77], [-1.539, 5.442, -0.77], [-6.157, 4.354, -0.77], [-4.618, 5.442, -0.77], [0.0, 4.354, -0.77], [-1.539, 1.088, -0.77], [-1.539, 6.531, 0.77], [-3.079, 3.265, 0.77], [-4.618, 6.531, 0.77], [-3.079, 7.619, 0.77], [-1.539, 2.177, 0.77], [0.0, 3.265, 0.77], [-3.079, 4.354, 2.309], [-1.539, 5.442, 2.309], [-6.157, 4.354, 2.309], [-4.618, 5.442, 2.309], [0.0, 4.354, 2.309], [-1.539, 1.088, 2.309], [-1.539, 6.531, 3.848], [-3.079, 3.265, 3.848], [-4.618, 6.531, 3.848], [-3.079, 7.619, 3.848], [-1.539, 2.177, 3.848], [0.0, 3.265, 3.848], [-3.073, 4.356, 5.404], [-1.536, 5.451, 5.385], [-6.156, 4.357, 5.397], [-4.613, 5.441, 5.387], [0.002, 4.361, 5.368], [-1.538, 1.095, 5.391], [0.008, 3.278, 6.874], [1.548, 2.18, 6.927], [-1.539, 6.546, 6.932], [-1.531, 2.191, 6.937], [-3.075, 7.628, 6.935], [-3.072, 3.276, 6.959], [-0.008, 4.381, 8.396], [-1.536, 5.454, 8.46], [-4.609, 5.435, 8.478], [-1.536, 1.073, 8.496], [0.006, 0.006, 8.502], [-3.072, 4.362, 8.536], [-0.034, 3.201, 9.626], [1.456, 2.287, 9.93], [-1.429, 2.256, 9.959], [-1.574, 6.52, 10.031], [-3.141, 7.668, 10.029], [-3.014, 3.215, 10.044], [-1.061, 1.701, 11.7], [0.479, 3.911, 12.084], [-3.43, 5.076, 12.209], [2.539, 4.068, 12.21], [-2.97, 3.104, 12.198], [-1.891, 7.24, 12.282], [-1.411, 5.271, 12.272], [0.968, 1.901, 12.349], [-1.706, 3.778, 13.811], [-0.153, 5.99, 13.795], [-5.504, 4.831, 13.965], [-3.97, 7.063, 13.951], [-1.143, 1.77, 14.022], [0.401, 3.962, 14.107], [-3.414, 5.024, 14.286], [-1.868, 7.195, 14.317], [1.564, 4.783, 15.636], [0.005, 2.574, 15.629], [-3.74, 3.615, 15.91], [-2.197, 5.781, 15.896], [-1.632, 3.75, 16.189], [-0.074, 5.923, 16.22], [-4.066, 7.113, 16.155], [-5.59, 4.936, 16.162], [-1.905, 2.32, 17.794], [-0.359, 4.484, 17.795], [-4.21, 5.583, 17.915], [-2.675, 7.765, 17.946], [-2.142, 5.751, 18.117], [-3.695, 3.592, 18.154], [1.786, 4.613, 18.231], [0.224, 2.442, 18.169], [-2.434, 4.332, 19.762], [-0.93, 6.519, 19.739], [1.418, 3.216, 19.805], [-0.087, 1.074, 19.793], [-2.666, 7.758, 20.183], [-4.155, 5.559, 20.112], [-1.901, 2.327, 20.032], [-0.36, 4.483, 20.032]]}}], "notes_on_the_results": {"notes": ["in cell 2 part of the thin contact has sheared or left its crystal's sites, and the interface energy includes what that gained", "in cell 2 the relaxation counts as settled only because its last two steps gained under 0.03 eV, so its energy could fall further", "at electron barriers under 0.02 eV the Fermi level is inside r²SCAN's own conduction band, whose electrons may hold the barrier up", "a negative interface energy may mean that the two crystals gain by reacting, or may come from where a free chemical potential was put in its range. The barrier is that of the arrangements found, and another search could give a different one", "the search could add or remove atoms at the chemical potentials given, as if from a reservoir, and the interface energy includes what that gained; had the two crystals been their only source, with pure elements left over, the same cells would give 0.01 J/m², or less if those elements reacted in turn", "in cell 1 the thin contact has sheared, changed its structure or lost its order, as most atoms in its middle have left its crystal's sites, and the interface energy includes what that gained"]}, "run_times": ["structure search with the learned potential PET-MAD, 6 runs (141 to 232 atoms): 565 to 1,214 s each on 16 vCPUs (AMD EPYC, Intel Xeon).", "r²SCAN relaxation in our DFT code, 3 runs (142 to 232 atoms): 216 to 2,588 s each on 16 vCPUs (Intel Xeon).", "r²SCAN single point in our DFT code (142 atoms): 219 s on 16 vCPUs (Intel Xeon).", "r²SCAN relaxation of a contact's cell in our DFT code, 4 runs (227 to 232 atoms): 214 to 872 s each on 16 vCPUs (AMD EPYC).", "r²SCAN single point of a contact's cell in our DFT code (227 atoms): 113 s on 16 vCPUs (AMD EPYC).", "r²SCAN single point of the bulk semiconductor in our DFT code (2 atoms): 4 s on 16 vCPUs (Intel Xeon).", "r²SCAN single points of the bulk references in our DFT code, 4 runs (1 to 2 atoms): 5 to 9 s each on 8 vCPUs (AMD EPYC, Intel Xeon).", "r²SCAN single points of the bulk references in our DFT code, 2 runs (2 atoms): 4 to 7 s each on 16 vCPUs (AMD EPYC).", "r²SCAN single point of a contact's cell in our DFT code (232 atoms): 85 s on 32 vCPUs (AMD EPYC)."]}